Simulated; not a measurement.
{"formula": "Ga4Sb3As", "space_group": "P-43m", "property": "point defect", "of": {"defect": "Ga vacancy"}, "method": {"name": "r²SCAN+rVV10 supercell at one k-point, searched from several starting structures in PBEsol, corrected for its size, and set against HSE06's band edges", "program": "VASP 6.6.1, with our DFT code for the band edges and the permittivity, and pydefect 0.10.1 for the correction", "known_error": "This sort of defect wasn't checked systematically, but donors' levels deeper than 0.1 eV were 0.4 eV from measured ones on average, and anion vacancies' 0.6 eV; formation energies were 0.5 eV off for Schottky and Frenkel pairs, nearly all in halides, and a like calculation of neutral oxygen vacancies was 0.8 eV off."}, "notes": ["Charges from +1 to −3 were calculated, in a supercell of 48 atoms whose images lie 10.4 Å apart. There, at one mean-value k-point, away from Γ, VASP relaxed 22 defect structures with PBEsol, and then, with r²SCAN+rVV10, the best at each charge that the defect held. A relaxation stops, often at its first step in the second functional, once it is predicted to gain under 4 meV more in the first or 8 meV in the second, and that gain is counted. One that runs out of steps may have up to 50 meV left. The size correction (after Kumagai and Oba) uses a static permittivity of 14.5, from our DFT code's perturbation theory with r²SCAN. That functional gives this crystal a direct gap of only 0.37 eV, so the permittivity is a rough one, from a coarse k-mesh that avoids the points of high symmetry.", "Only the nearest neighbours are listed, so longer bonds may be left out.", "The remaining notes are on the crystal's structure and ground state.", "With spin–orbit coupling a gap in r²SCAN+rVV10 is usually too narrow, so it needn't be nearer the real one than the gap without."], "caution": "Some of these results are doubtful; see the notes after them.", "values": {"host_band_gap_eV": 0.47, "stable_charges": [0, -1, -2], "further_charges_may_be_stable": true, "transition_levels": [{"charges": "0/-1", "above_valence_band_eV": null, "below_conduction_band_eV": null}, {"charges": "-1/-2", "above_valence_band_eV": 0.21, "below_conduction_band_eV": 0.26}], "formation_energy_with_fermi_level_at_valence_band_top_eV": {"+1": 2.6, "0": 2.45, "-1": 2.47, "-2": 2.68, "-3": 3.2}, "formation_energy_with_fermi_level_in_mid_gap_eV": 2.21, "growth_for_these_energies": {"favours_the_defect": "most", "chemical_potentials_from_elements_at_0_K_eV": {"Ga": -0.41}, "in_equilibrium_with": ["the phases into which the crystal would decompose, in its place", "elemental Sb", "solid GaSb from the Materials Project"]}, "opposite_growth": {"chemical_potentials_from_elements_at_0_K_eV": {"Ga": 0.0}, "in_equilibrium_with": ["the phases into which the crystal would decompose, in its place", "elemental Ga"], "adds_to_formation_energy_eV": 0.41}, "unpaired_electrons": {"-1": 0, "-2": 1}, "capture_of_a_carrier": {"charge_before": -1, "captures": "electron", "zero_phonon_line_eV": 0.26, "relaxation_energy_eV": 0.17, "mean_phonon_energy_meV": 15, "huang_rhys_factor": 11.0, "classical_barrier_to_nonradiative_capture_eV": 0.01, "emission_peak_if_radiative_eV": null, "emission_width_at_300_K_eV": null}}, "structure": {"cell": {"a": 5.993}, "sites": [["Ga", "4e", 0.241, 0.241, 0.241], ["Sb", "3c", 0, 0.5, 0.5], ["As", "1a", 0, 0, 0]], "relaxed_in": "r²SCAN+rVV10", "starting_structure": "an ordered model of a disordered alloy, made by putting other elements into a structure from the Materials Project or the Crystallography Open Database and relaxing it with the learned potential PET-OMat"}, "ground_state": {"method": "r²SCAN+rVV10", "program": "our DFT code", "energy_above_hull_meV_per_atom": 24, "magnetic_order": "none"}, "notes_on_the_results": {"notes": ["Aligned by the mean electrostatic potential, HSE06's valence-band top lies 0.14 eV below r²SCAN+rVV10's, and its conduction-band bottom 0.23 eV above r²SCAN+rVV10's, whose gap is 0.10 eV with the supercell's settings. Spin–orbit coupling is left out, and may narrow that gap by up to a few tenths of an eV. Unless it is said below, a deep level stays put while those edges move, so its depth changes by that edge's shift.", "The level (0/−1) is shallow: no deeper state of its hole was found by a search that began in PBEsol, and a hydrogen-like model with a calculated band mass of 0.32 free-electron masses binds it by roughly 0.021 eV. It isn't clear whether one of its orbitals shifts with a band edge from r²SCAN to HSE06, which leaves its donor level and its acceptor level unsettled.", "At a charge of −2, with one unpaired electron and 48% of the atoms' spin on two Sb, its nearest As (at first 2.50 Å away) moves about 0.15 Å inwards, and its 3 nearest Sb (at first 2.63 Å away) move about 0.3 Å inwards. At a charge of −1, its nearest As (at first 2.50 Å away) moves about 0.1 Å inwards, and its 3 nearest Sb (at first 2.63 Å away) move by 0.3 to 0.5 Å inwards.", "At a charge of +1 it or the atoms near it can rearrange, but the best such structure that was found misses being stable by 0.15 eV where it comes nearest: one Sb atom nearby moves 2.2 Å, into the empty site, and then has 1 As at 2.70 Å and 2 Sb at 2.87 Å.", "These energies put the crystal 24 meV per atom above its competing phases of other formulas, which is within the functional's error, so it is taken as level with them, which narrows the chemical potentials' range or fixes them.", "At a charge of −1 the defect can capture an electron from the conduction-band bottom, which frees 0.26 eV. The atoms then move, by 3.8 amu^½ Å in mass-weighted distance, and give 0.17 eV to phonons, so the emission peaks at 0.09 eV. By the forces that set off that motion, the phonons' mean energy is 15 meV, and so the Huang–Rhys factor is 11. That makes the band 0.12 eV wide at half its height in the cold, and 0.22 eV at 300 K. The two states' parabolas cross 0.01 eV up, which is the classical barrier to capture without light. Any error in HSE06's gap passes into these energies. Stiff modes rule the phonons' mean energy, so the Huang–Rhys factor is a lower bound. By these energies so much of what the capture frees goes to phonons that it would hardly give light, so its peak and width are only for information. In our tests in GaN, this method's emission peaks were 0.15 to 0.9 eV too low.", "At a charge of −1 or above, the vacancy's holes can bond the anions around it in many ways. So further starting structures brought those anions together, or moved one towards the empty site. The most promising new structures, if any, were also relaxed in r²SCAN+rVV10, and count where it finds them clearly lower. A still lower one isn't ruled out. That near the conduction-band bottom, and at so high a charge, (−1/−2) may not lie in the gap at all, given the error of the correction for the cell's size.", "The closed shell at a charge of −3 didn't come out stable, but may be, since in r²SCAN the size correction and the valence-band top's move to HSE06's come to over two thirds of its level's height.", "These numbers aren't settled, and are only for information. Counted from the valence-band top, the runs put the level (0/−1) at 0.02 eV.", "The remaining notes are on the crystal's structure and ground state.", "In r²SCAN+rVV10, a gap as narrow as this crystal's is often half the real one, or less."]}, "run_times": {"this_property": ["Our DFT code, r²SCAN single point, 2 runs (8 atoms): 6 s (54 k-points) and 9 s (256 k-points) on 4 vCPUs (AMD EPYC).", "Our DFT code, r²SCAN single point with band energies, 4 runs (8 atoms): from 7 s (108 k-points, bands at 3 k-points) to 15 s (108 k-points, bands at 51 k-points) on 4 vCPUs (AMD EPYC), summing to 39 s.", "Our DFT code, HSE06 single point with band energies, 2 runs (8 atoms, 5×5×5 k-mesh): 58 s (bands at 3 k-points) and 59 s (bands at 1 k-point) on 16 vCPUs (AMD EPYC).", "Our DFT code, r²SCAN DFPT permittivity and Born charges with their ground state (8 atoms, 54 k-points): 1.9 min on 4 vCPUs (AMD EPYC).", "Our DFT code, r²SCAN DFPT Γ-point phonons with their ground state (8 atoms, 54 k-points): 10 min on 4 vCPUs (AMD EPYC).", "pydefect, finite-size charge corrections, 28 runs: 2 to 3 s each on 4 vCPUs, summing to 57 s.", "Its runs, timed or not, include those on the perfect crystal, and any on an element, but not those behind its hull of competing phases."]}}